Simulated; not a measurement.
{"material": "amorphous NbTbO₄ on GaN", "family": "amorphous insulators on GaN and silicon carbide", "design": {"channel": "GaN", "host": "Nb", "guest": "Tb", "share": 0.5, "nitrogen": 0}, "what": "one periodic stack of amorphous NbTbO₄ and GaN(0001), with two interfaces", "formula": "Ga120Nb17Tb17H18N120O77", "method": "Quenched from the melt with the learned potential PET-MAD, and partly relaxed in r²SCAN (our DFT code) with the channel's inner planes held. The barriers use this stack's line-up, HSE06 edges for the channel, and dielectric-dependent PBE0 edges for the vibrating glass. The channel is two mirrored halves, whose backs are capped with hydrogen and face each other across a gap.", "check_against_measurements": {"summary": "Barriers for holes were compared with 18 photoemission values from three groups, mostly of simple oxides on GaN. A change of insulator within one group's values was 0.63 eV off, against 1.03 eV for predicting no change, but among the metal oxides alone it was hardly better than predicting no change. Barriers for electrons failed the same check (1.6 eV off, no better than no change), and oxynitrides, the interface's own dipole and the other properties are unchecked.", "properties": {"barrier for holes": {"bar": "missed, with an error in a change of 0.63 eV, where 0.5 was allowed and predicting no change gives 1.03", "least_change_taken_as_resolved": "0.65 eV"}}, "failed": {"barrier for electrons": "an error in a change of 1.63 eV, against a bar of 0.50 and 1.60 for predicting no change"}}, "known_limit": "Against 12 measured cases on GaN and SiC, ten of this method's conduction edges were within about 0.8 eV, as often high as low. MgO's was about 3 eV too low, and that of an oxide of Al and Ti 1.5 eV too high. So a change in the barrier for electrons between insulators was no better than predicting none. Where our DFT code holds a lanthanide's 4f shell in the core, it uses pslibrary's PAW files with an added f projector. That projector was set by agreement with VASP, so a repeat in VASP isn't wholly independent.", "caveats": ["The learned potential treated Tb as Y. DFT has Tb with its 4f shell in the core, so the edges leave out any 4f levels.", "By our own rule, a cell is partly crystallised if its cations' strongest Bragg peak is over half a perfect crystal's. Glassy ones have 0.15 to 0.4 of it, and some lie between.", "The hybrid's gaps of these glasses can miss those of real films by about 2 eV either way. Silica's is 9.9 eV against a measured 8.9 (Afanas'ev and Stesmans, 2000), and MgO's barriers on GaN are 2.3 eV for holes and 0.1 for electrons, against a measured 1.2 and 2.8 (Supardan and colleagues, 2019)."], "quench_ps": 13.8, "partly_crystallised": false, "strongest_bragg_peak_of_the_cations": 0.423, "barriers_ev": {"electrons": 0.817, "holes": 1.432}, "r2scan_gap_at_one_k_point_ev": 2.361, "largest_force_left_ev_angstrom": 0.055, "structure_from_learned_potential": {"lattice_angstrom": [[9.567, 5.524, 0.0], [-9.567, 5.524, 0.0], [0.0, 0.0, 47.52]], "sites_fractional": [["Ga", 0.9993, 0.5053, 0.5929], ["Ga", 0.1624, 0.8343, 0.5902], ["Ga", 0.9987, 0.006, 0.5915], ["Ga", 0.1671, 0.3386, 0.5906], ["Ga", 0.3307, 0.6708, 0.592], ["Ga", 0.335, 0.1754, 0.5904], ["Ga", 0.5017, 0.5098, 0.5903], ["Ga", 0.6694, 0.8396, 0.5913], ["Ga", 0.4993, 0.0043, 0.5833], ["Ga", 0.6641, 0.343, 0.5901], ["Ga", 0.8341, 0.674, 0.5915], ["Ga", 0.832, 0.1712, 0.5905], ["N", 0.1652, 0.6687, 0.5773], ["N", 0.3314, 0.0043, 0.5769], ["N", 0.1666, 0.1717, 0.5772], ["N", 0.3326, 0.5064, 0.5773], ["N", 0.4994, 0.8361, 0.5772], ["N", 0.4985, 0.3409, 0.5763], ["N", 0.6694, 0.6742, 0.5769], ["N", 0.8328, 0.0057, 0.5769], ["N", 0.6653, 0.174, 0.5766], ["N", 0.8349, 0.5073, 0.5776], ["N", 0.9987, 0.8391, 0.577], ["N", 0.9994, 0.3387, 0.5778], ["Ga", 0.1662, 0.6661, 0.5364], ["Ga", 0.3311, 0.0004, 0.5351], ["Ga", 0.1661, 0.1672, 0.5362], ["Ga", 0.3332, 0.5006, 0.5362], ["Ga", 0.5, 0.8314, 0.5354], ["Ga", 0.4998, 0.3344, 0.5357], ["Ga", 0.6676, 0.6675, 0.5361], ["Ga", 0.8336, 0.0005, 0.5361], ["Ga", 0.6685, 0.1693, 0.5351], ["Ga", 0.8346, 0.5019, 0.5364], ["Ga", 0.9991, 0.8339, 0.5361], ["Ga", 0.0005, 0.3347, 0.5365], ["N", 0.0, 0.5, 0.5223], ["N", 0.1667, 0.8333, 0.5223], ["N", 0.0, 0.0, 0.5223], ["N", 0.1667, 0.3333, 0.5223], ["N", 0.3333, 0.6667, 0.5223], ["N", 0.3333, 0.1667, 0.5223], ["N", 0.5, 0.5, 0.5223], ["N", 0.6667, 0.8333, 0.5223], ["N", 0.5, 0.0, 0.5223], ["N", 0.6667, 0.3333, 0.5223], ["N", 0.8333, 0.6667, 0.5223], ["N", 0.8333, 0.1667, 0.5223], ["Ga", 0.0, 0.5, 0.4811], ["Ga", 0.1667, 0.8333, 0.4811], ["Ga", 0.0, 0.0, 0.4811], ["Ga", 0.1667, 0.3333, 0.4811], ["Ga", 0.3333, 0.6667, 0.4811], ["Ga", 0.3333, 0.1667, 0.4811], ["Ga", 0.5, 0.5, 0.4811], ["Ga", 0.6667, 0.8333, 0.4811], ["Ga", 0.5, 0.0, 0.4811], ["Ga", 0.6667, 0.3333, 0.4811], ["Ga", 0.8333, 0.6667, 0.4811], ["Ga", 0.8333, 0.1667, 0.4811], ["N", 0.1667, 0.6667, 0.4677], ["N", 0.3333, 1.0, 0.4677], ["N", 0.1667, 0.1667, 0.4677], ["N", 0.3333, 0.5, 0.4677], ["N", 0.5, 0.8333, 0.4677], ["N", 0.5, 0.3333, 0.4677], ["N", 0.6667, 0.6667, 0.4677], ["N", 0.8333, 1.0, 0.4677], ["N", 0.6667, 0.1667, 0.4677], ["N", 0.8333, 0.5, 0.4677], ["N", 0.0, 0.8333, 0.4677], ["N", 1.0, 0.3333, 0.4677], ["Ga", 0.1667, 0.6667, 0.4265], ["Ga", 0.3333, 1.0, 0.4265], ["Ga", 0.1667, 0.1667, 0.4265], ["Ga", 0.3333, 0.5, 0.4265], ["Ga", 0.5, 0.8333, 0.4265], ["Ga", 0.5, 0.3333, 0.4265], ["Ga", 0.6667, 0.6667, 0.4265], ["Ga", 0.8333, 1.0, 0.4265], ["Ga", 0.6667, 0.1667, 0.4265], ["Ga", 0.8333, 0.5, 0.4265], ["Ga", 0.0, 0.8333, 0.4265], ["Ga", 1.0, 0.3333, 0.4265], ["N", 0.0, 0.5, 0.413], ["N", 0.1667, 0.8333, 0.413], ["N", 0.0, 0.0, 0.413], ["N", 0.1667, 0.3333, 0.413], ["N", 0.3333, 0.6667, 0.413], ["N", 0.3333, 0.1667, 0.413], ["N", 0.5, 0.5, 0.413], ["N", 0.6667, 0.8333, 0.413], ["N", 0.5, 0.0, 0.413], ["N", 0.6667, 0.3333, 0.413], ["N", 0.8333, 0.6667, 0.413], ["N", 0.8333, 0.1667, 0.413], ["Ga", 0.0, 0.5, 0.3718], ["Ga", 0.1667, 0.8333, 0.3718], ["Ga", 0.0, 0.0, 0.3718], ["Ga", 0.1667, 0.3333, 0.3718], ["Ga", 0.3333, 0.6667, 0.3718], ["Ga", 0.3333, 0.1667, 0.3718], ["Ga", 0.5, 0.5, 0.3718], ["Ga", 0.6667, 0.8333, 0.3718], ["Ga", 0.5, 0.0, 0.3718], ["Ga", 0.6667, 0.3333, 0.3718], ["Ga", 0.8333, 0.6667, 0.3718], ["Ga", 0.8333, 0.1667, 0.3718], ["N", 0.1667, 0.6667, 0.3584], ["N", 0.3333, 1.0, 0.3584], ["N", 0.1667, 0.1667, 0.3584], ["N", 0.3333, 0.5, 0.3584], ["N", 0.5, 0.8333, 0.3584], ["N", 0.5, 0.3333, 0.3584], ["N", 0.6667, 0.6667, 0.3584], ["N", 0.8333, 1.0, 0.3584], ["N", 0.6667, 0.1667, 0.3584], ["N", 0.8333, 0.5, 0.3584], ["N", 0.0, 0.8333, 0.3584], ["N", 1.0, 0.3333, 0.3584], ["H", 0.3333, 1.0, 0.3369], ["H", 0.1667, 0.1667, 0.3369], ["H", 0.3333, 0.5, 0.3369], ["H", 0.5, 0.8333, 0.3369], ["H", 0.6667, 0.6667, 0.3369], ["H", 0.6667, 0.1667, 0.3369], ["H", 0.8333, 0.5, 0.3369], ["H", 0.0, 0.8333, 0.3369], ["H", 1.0, 0.3333, 0.3369], ["Ga", 0.9978, 0.4926, 0.9995], ["Ga", 0.1662, 0.83, 0.0004], ["Ga", 0.994, 0.9957, 0.9997], ["Ga", 0.1639, 0.3295, 0.0004], ["Ga", 0.3284, 0.6673, 0.9983], ["Ga", 0.3348, 0.1664, 0.0012], ["Ga", 0.5001, 0.5039, 0.9997], ["Ga", 0.6625, 0.8334, 0.002], ["Ga", 0.4986, 0.9998, 0.0002], ["Ga", 0.6677, 0.3326, 0.9997], ["Ga", 0.8341, 0.662, 0.999], ["Ga", 0.8312, 0.1644, 0.0], ["N", 0.1614, 0.6614, 0.0133], ["N", 0.3321, 0.9981, 0.0141], ["N", 0.1632, 0.1619, 0.0132], ["N", 0.3303, 0.5001, 0.0127], ["N", 0.4944, 0.8315, 0.0139], ["N", 0.502, 0.3363, 0.0132], ["N", 0.67, 0.6682, 0.0132], ["N", 0.8319, 0.999, 0.0141], ["N", 0.6661, 0.1665, 0.0138], ["N", 0.8335, 0.4968, 0.0136], ["N", 0.998, 0.8312, 0.0128], ["N", 0.9976, 0.3288, 0.0142], ["Ga", 0.1661, 0.6656, 0.0543], ["Ga", 0.3334, 0.9996, 0.0547], ["Ga", 0.1659, 0.1659, 0.0544], ["Ga", 0.3329, 0.5004, 0.054], ["Ga", 0.4986, 0.833, 0.0547], ["Ga", 0.5009, 0.3341, 0.0544], ["Ga", 0.6677, 0.6666, 0.0544], ["Ga", 0.8338, 0.0005, 0.0548], ["Ga", 0.6669, 0.1669, 0.0545], ["Ga", 0.8336, 0.4995, 0.0544], ["Ga", 0.9997, 0.8329, 0.0541], ["Ga", 0.9995, 0.3329, 0.0547], ["N", 0.0, 0.5, 0.0681], ["N", 0.1667, 0.8333, 0.0681], ["N", 0.0, 0.0, 0.0681], ["N", 0.1667, 0.3333, 0.0681], ["N", 0.3333, 0.6667, 0.0681], ["N", 0.3333, 0.1667, 0.0681], ["N", 0.5, 0.5, 0.0681], ["N", 0.6667, 0.8333, 0.0681], ["N", 0.5, 0.0, 0.0681], ["N", 0.6667, 0.3333, 0.0681], ["N", 0.8333, 0.6667, 0.0681], ["N", 0.8333, 0.1667, 0.0681], ["Ga", 0.0, 0.5, 0.1093], ["Ga", 0.1667, 0.8333, 0.1093], ["Ga", 0.0, 0.0, 0.1093], ["Ga", 0.1667, 0.3333, 0.1093], ["Ga", 0.3333, 0.6667, 0.1093], ["Ga", 0.3333, 0.1667, 0.1093], ["Ga", 0.5, 0.5, 0.1093], ["Ga", 0.6667, 0.8333, 0.1093], ["Ga", 0.5, 0.0, 0.1093], ["Ga", 0.6667, 0.3333, 0.1093], ["Ga", 0.8333, 0.6667, 0.1093], ["Ga", 0.8333, 0.1667, 0.1093], ["N", 0.1667, 0.6667, 0.1228], ["N", 0.3333, 1.0, 0.1228], ["N", 0.1667, 0.1667, 0.1228], ["N", 0.3333, 0.5, 0.1228], ["N", 0.5, 0.8333, 0.1228], ["N", 0.5, 0.3333, 0.1228], ["N", 0.6667, 0.6667, 0.1228], ["N", 0.8333, 1.0, 0.1228], ["N", 0.6667, 0.1667, 0.1228], ["N", 0.8333, 0.5, 0.1228], ["N", 0.0, 0.8333, 0.1228], ["N", 1.0, 0.3333, 0.1228], ["Ga", 0.1667, 0.6667, 0.164], ["Ga", 0.3333, 1.0, 0.164], ["Ga", 0.1667, 0.1667, 0.164], ["Ga", 0.3333, 0.5, 0.164], ["Ga", 0.5, 0.8333, 0.164], ["Ga", 0.5, 0.3333, 0.164], ["Ga", 0.6667, 0.6667, 0.164], ["Ga", 0.8333, 1.0, 0.164], ["Ga", 0.6667, 0.1667, 0.164], ["Ga", 0.8333, 0.5, 0.164], ["Ga", 0.0, 0.8333, 0.164], ["Ga", 1.0, 0.3333, 0.164], ["N", 0.0, 0.5, 0.1774], ["N", 0.1667, 0.8333, 0.1774], ["N", 0.0, 0.0, 0.1774], ["N", 0.1667, 0.3333, 0.1774], ["N", 0.3333, 0.6667, 0.1774], ["N", 0.3333, 0.1667, 0.1774], ["N", 0.5, 0.5, 0.1774], ["N", 0.6667, 0.8333, 0.1774], ["N", 0.5, 0.0, 0.1774], ["N", 0.6667, 0.3333, 0.1774], ["N", 0.8333, 0.6667, 0.1774], ["N", 0.8333, 0.1667, 0.1774], ["Ga", 0.0, 0.5, 0.2186], ["Ga", 0.1667, 0.8333, 0.2186], ["Ga", 0.0, 0.0, 0.2186], ["Ga", 0.1667, 0.3333, 0.2186], ["Ga", 0.3333, 0.6667, 0.2186], ["Ga", 0.3333, 0.1667, 0.2186], ["Ga", 0.5, 0.5, 0.2186], ["Ga", 0.6667, 0.8333, 0.2186], ["Ga", 0.5, 0.0, 0.2186], ["Ga", 0.6667, 0.3333, 0.2186], ["Ga", 0.8333, 0.6667, 0.2186], ["Ga", 0.8333, 0.1667, 0.2186], ["N", 0.1667, 0.6667, 0.2321], ["N", 0.3333, 1.0, 0.2321], ["N", 0.1667, 0.1667, 0.2321], ["N", 0.3333, 0.5, 0.2321], ["N", 0.5, 0.8333, 0.2321], ["N", 0.5, 0.3333, 0.2321], ["N", 0.6667, 0.6667, 0.2321], ["N", 0.8333, 1.0, 0.2321], ["N", 0.6667, 0.1667, 0.2321], ["N", 0.8333, 0.5, 0.2321], ["N", 0.0, 0.8333, 0.2321], ["N", 1.0, 0.3333, 0.2321], ["H", 0.3333, 1.0, 0.2536], ["H", 0.1667, 0.1667, 0.2536], ["H", 0.3333, 0.5, 0.2536], ["H", 0.5, 0.8333, 0.2536], ["H", 0.6667, 0.6667, 0.2536], ["H", 0.6667, 0.1667, 0.2536], ["H", 0.8333, 0.5, 0.2536], ["H", 0.0, 0.8333, 0.2536], ["H", 1.0, 0.3333, 0.2536], ["O", 0.526, 0.641, 0.7325], ["O", 0.8502, 0.6256, 0.9611], ["Nb", 0.6166, 0.254, 0.7172], ["O", 0.2751, 0.6026, 0.7713], ["Nb", 0.849, 0.7304, 0.6689], ["O", 0.6728, 0.4076, 0.8172], ["Tb", 0.6776, 0.5205, 0.7811], ["O", 0.426, 0.4827, 0.9074], ["Tb", 0.4901, 0.3512, 0.936], ["Nb", 0.0115, 0.3132, 0.935], ["Nb", 0.6793, 0.7455, 0.8371], ["Tb", 0.8098, 0.3359, 0.6528], ["O", 0.3503, 0.7215, 0.9071], ["O", 0.7133, 0.8023, 0.6863], ["O", 0.6686, 0.6136, 0.8603], ["O", 0.3442, 0.182, 0.629], ["O", 0.4874, 0.6832, 0.8234], ["Nb", 0.0674, 0.098, 0.7124], ["O", 0.8208, 0.3792, 0.6996], ["O", 0.1296, 0.3075, 0.9621], ["O", 0.5171, 0.0331, 0.962], ["O", 0.3389, 0.1743, 0.963], ["O", 0.1047, 0.0173, 0.7414], ["O", 0.6771, 0.3346, 0.9597], ["Tb", 0.8273, 0.0178, 0.6563], ["O", 0.178, 0.3509, 0.63], ["O", 0.6031, 0.9184, 0.7314], ["O", 0.8982, 0.1851, 0.8299], ["O", 0.9985, 0.0136, 0.6299], ["O", 0.9755, 0.2245, 0.6771], ["O", 0.055, 0.0515, 0.8071], ["O", 0.864, 0.5004, 0.7684], ["O", 0.2175, 0.3863, 0.8159], ["O", 0.7313, 0.1918, 0.7352], ["Nb", 0.2262, 0.7465, 0.9281], ["O", 0.0329, 0.6195, 0.9168], ["O", 0.4639, 0.0699, 0.7243], ["Nb", 0.4617, 0.9374, 0.6968], ["O", 0.512, 0.5313, 0.6285], ["O", 0.8115, 0.1703, 0.6286], ["O", 0.9191, 0.2201, 0.7698], ["O", 0.655, 0.8511, 0.9636], ["O", 0.1026, 0.2018, 0.8633], ["O", 0.7348, 0.2621, 0.857], ["Tb", 0.8076, 0.1279, 0.8749], ["O", 0.9926, 0.7019, 0.6835], ["Tb", 0.1759, 0.0114, 0.9385], ["Tb", 0.1786, 0.0093, 0.6528], ["O", 0.1427, 0.4914, 0.6839], ["O", 0.9856, 0.9412, 0.6832], ["Tb", 0.8005, 0.3066, 0.8122], ["O", 0.0824, 0.7629, 0.7788], ["O", 0.7791, 0.7284, 0.8061], ["O", 0.0283, 0.4918, 0.8087], ["O", 0.9415, 0.1297, 0.9147], ["O", 0.1758, 0.8359, 0.962], ["O", 0.1562, 0.8322, 0.6283], ["Nb", 0.8553, 0.505, 0.9343], ["O", 0.3265, 0.6879, 0.9599], ["O", 0.3096, 0.9214, 0.6765], ["Tb", 0.9538, 0.3068, 0.7215], ["O", 0.1555, 0.3051, 0.722], ["O", 0.669, 0.8468, 0.6297], ["Nb", 0.1747, 0.3478, 0.6683], ["O", 0.7164, 0.5625, 0.6831], ["Tb", 0.496, 0.6809, 0.9324], ["Nb", 0.6406, 0.1527, 0.9349], ["Tb", 0.1699, 0.6847, 0.6577], ["Nb", 0.8079, 0.9647, 0.9378], ["Tb", 0.6267, 0.3867, 0.8637], ["O", 0.7138, 0.4781, 0.9095], ["O", 0.9937, 0.5071, 0.6319], ["Nb", 0.6869, 0.8015, 0.7281], ["O", 0.9848, 0.4537, 0.9606], ["O", 0.0698, 0.5377, 0.736], ["Nb", 0.7435, 0.0663, 0.7632], ["O", 0.7328, 0.8173, 0.915], ["O", 0.401, 0.3328, 0.8606], ["O", 0.5391, 0.1985, 0.9116], ["O", 0.6163, 0.0129, 0.675], ["O", 0.2466, 0.9029, 0.911], ["O", 0.8243, 0.1495, 0.9608], ["O", 0.7663, 0.9033, 0.7669], ["Tb", 0.5009, 0.6857, 0.6557], ["O", 0.6546, 0.094, 0.792], ["O", 0.5066, 0.5234, 0.9616], ["Tb", 0.4923, 0.3622, 0.6546], ["Tb", 0.8709, 0.5723, 0.7215], ["O", 0.3351, 0.6862, 0.6308], ["Nb", 0.0692, 0.2018, 0.8256], ["Tb", 0.963, 0.8811, 0.7758], ["O", 0.7496, 0.9158, 0.854], ["Tb", 0.2972, 0.549, 0.7216], ["O", 0.138, 0.3922, 0.9058], ["O", 0.2123, 0.1934, 0.6798], ["O", 0.8137, 0.725, 0.7412], ["O", 0.8397, 0.6974, 0.6312], ["O", 0.888, 0.0607, 0.7216], ["O", 0.2713, 0.2042, 0.9116], ["Nb", 0.2805, 0.3341, 0.8874], ["O", 0.4591, 0.4826, 0.7811], ["O", 0.6726, 0.024, 0.914], ["O", 0.8372, 0.313, 0.9187], ["O", 0.5674, 0.249, 0.6801], ["Nb", 0.359, 0.5452, 0.7986], ["O", 0.3721, 0.4733, 0.6796], ["O", 0.3862, 0.7382, 0.6937], ["Nb", 0.0627, 0.5888, 0.7759], ["O", 0.9675, 0.9722, 0.9594], ["O", 0.6321, 0.4037, 0.7375], ["O", 0.6603, 0.3584, 0.6282]]}, "structure_after_r2scan": {"lattice_angstrom": [[9.567, 5.524, 0.0], [-9.567, 5.524, 0.0], [0.0, 0.0, 47.52]], "sites_fractional": [["Ga", 0.9997, 0.5023, 0.5926], ["Ga", 0.1629, 0.8301, 0.5898], ["Ga", 1.0, 0.0037, 0.5909], ["Ga", 0.1678, 0.3362, 0.5906], ["Ga", 0.3318, 0.6682, 0.5918], ["Ga", 0.3356, 0.1726, 0.5903], ["Ga", 0.5022, 0.5065, 0.5906], ["Ga", 0.6693, 0.8362, 0.5908], ["Ga", 0.5002, 0.0025, 0.5837], ["Ga", 0.6647, 0.3407, 0.5901], ["Ga", 0.8348, 0.6719, 0.5916], ["Ga", 0.8325, 0.1681, 0.5909], ["N", 0.166, 0.6653, 0.5771], ["N", 0.3318, 0.0015, 0.5769], ["N", 0.1678, 0.1701, 0.577], ["N", 0.3337, 0.5038, 0.5773], ["N", 0.4999, 0.8344, 0.5771], ["N", 0.4992, 0.3385, 0.5763], ["N", 0.6698, 0.6708, 0.5769], ["N", 0.8333, 0.0034, 0.5768], ["N", 0.6665, 0.1721, 0.5768], ["N", 0.8355, 0.5056, 0.5776], ["N", 0.9994, 0.8364, 0.5769], ["N", 0.9998, 0.3356, 0.5779], ["Ga", 0.1663, 0.6656, 0.5362], ["Ga", 0.3314, 0.0002, 0.5352], ["Ga", 0.1664, 0.1672, 0.5361], ["Ga", 0.3334, 0.5003, 0.5363], ["Ga", 0.4999, 0.8314, 0.5354], ["Ga", 0.4999, 0.3344, 0.5358], ["Ga", 0.6676, 0.6669, 0.5361], ["Ga", 0.8337, 0.0004, 0.5361], ["Ga", 0.6686, 0.1691, 0.5352], ["Ga", 0.8347, 0.5018, 0.5365], ["Ga", 0.999, 0.8335, 0.5361], ["Ga", 0.0005, 0.3343, 0.5365], ["N", 0.0, 0.5, 0.5223], ["N", 0.1667, 0.8333, 0.5223], ["N", 0.0, 0.0, 0.5223], ["N", 0.1667, 0.3333, 0.5223], ["N", 0.3333, 0.6667, 0.5223], ["N", 0.3333, 0.1667, 0.5223], ["N", 0.5, 0.5, 0.5223], ["N", 0.6667, 0.8333, 0.5223], ["N", 0.5, 0.0, 0.5223], ["N", 0.6667, 0.3333, 0.5223], ["N", 0.8333, 0.6667, 0.5223], ["N", 0.8333, 0.1667, 0.5223], ["Ga", 0.0, 0.5, 0.4811], ["Ga", 0.1667, 0.8333, 0.4811], ["Ga", 0.0, 0.0, 0.4811], ["Ga", 0.1667, 0.3333, 0.4811], ["Ga", 0.3333, 0.6667, 0.4811], ["Ga", 0.3333, 0.1667, 0.4811], ["Ga", 0.5, 0.5, 0.4811], ["Ga", 0.6667, 0.8333, 0.4811], ["Ga", 0.5, 0.0, 0.4811], ["Ga", 0.6667, 0.3333, 0.4811], ["Ga", 0.8333, 0.6667, 0.4811], ["Ga", 0.8333, 0.1667, 0.4811], ["N", 0.1667, 0.6667, 0.4677], ["N", 0.3333, 1.0, 0.4677], ["N", 0.1667, 0.1667, 0.4677], ["N", 0.3333, 0.5, 0.4677], ["N", 0.5, 0.8333, 0.4677], ["N", 0.5, 0.3333, 0.4677], ["N", 0.6667, 0.6667, 0.4677], ["N", 0.8333, 1.0, 0.4677], ["N", 0.6667, 0.1667, 0.4677], ["N", 0.8333, 0.5, 0.4677], ["N", 0.0, 0.8333, 0.4677], ["N", 1.0, 0.3333, 0.4677], ["Ga", 0.1667, 0.6667, 0.4265], ["Ga", 0.3333, 1.0, 0.4265], ["Ga", 0.1667, 0.1667, 0.4265], ["Ga", 0.3333, 0.5, 0.4265], ["Ga", 0.5, 0.8333, 0.4265], ["Ga", 0.5, 0.3333, 0.4265], ["Ga", 0.6667, 0.6667, 0.4265], ["Ga", 0.8333, 1.0, 0.4265], ["Ga", 0.6667, 0.1667, 0.4265], ["Ga", 0.8333, 0.5, 0.4265], ["Ga", 0.0, 0.8333, 0.4265], ["Ga", 1.0, 0.3333, 0.4265], ["N", 0.0, 0.5, 0.413], ["N", 0.1667, 0.8333, 0.413], ["N", 0.0, 0.0, 0.413], ["N", 0.1667, 0.3333, 0.413], ["N", 0.3333, 0.6667, 0.413], ["N", 0.3333, 0.1667, 0.413], ["N", 0.5, 0.5, 0.413], ["N", 0.6667, 0.8333, 0.413], ["N", 0.5, 0.0, 0.413], ["N", 0.6667, 0.3333, 0.413], ["N", 0.8333, 0.6667, 0.413], ["N", 0.8333, 0.1667, 0.413], ["Ga", 0.0, 0.5, 0.3718], ["Ga", 0.1667, 0.8333, 0.3718], ["Ga", 0.0, 0.0, 0.3718], ["Ga", 0.1667, 0.3333, 0.3718], ["Ga", 0.3333, 0.6667, 0.3718], ["Ga", 0.3333, 0.1667, 0.3718], ["Ga", 0.5, 0.5, 0.3718], ["Ga", 0.6667, 0.8333, 0.3718], ["Ga", 0.5, 0.0, 0.3718], ["Ga", 0.6667, 0.3333, 0.3718], ["Ga", 0.8333, 0.6667, 0.3718], ["Ga", 0.8333, 0.1667, 0.3718], ["N", 0.1667, 0.6667, 0.3584], ["N", 0.3333, 1.0, 0.3584], ["N", 0.1667, 0.1667, 0.3584], ["N", 0.3333, 0.5, 0.3584], ["N", 0.5, 0.8333, 0.3584], ["N", 0.5, 0.3333, 0.3584], ["N", 0.6667, 0.6667, 0.3584], ["N", 0.8333, 1.0, 0.3584], ["N", 0.6667, 0.1667, 0.3584], ["N", 0.8333, 0.5, 0.3584], ["N", 0.0, 0.8333, 0.3584], ["N", 1.0, 0.3333, 0.3584], ["H", 0.3333, 1.0, 0.3369], ["H", 0.1667, 0.1667, 0.3369], ["H", 0.3333, 0.5, 0.3369], ["H", 0.5, 0.8333, 0.3369], ["H", 0.6667, 0.6667, 0.3369], ["H", 0.6667, 0.1667, 0.3369], ["H", 0.8333, 0.5, 0.3369], ["H", 0.0, 0.8333, 0.3369], ["H", 1.0, 0.3333, 0.3369], ["Ga", 0.9994, 0.4913, 0.9995], ["Ga", 0.1677, 0.8286, 0.0003], ["Ga", 0.9956, 0.9942, 0.0001], ["Ga", 0.1648, 0.3285, 0.0006], ["Ga", 0.3303, 0.6666, 0.9984], ["Ga", 0.3357, 0.1649, 0.0012], ["Ga", 0.5012, 0.5024, 0.9997], ["Ga", 0.6639, 0.8322, 0.0021], ["Ga", 0.5004, 0.9996, 0.9998], ["Ga", 0.6694, 0.3312, 0.9995], ["Ga", 0.8356, 0.6606, 0.999], ["Ga", 0.8325, 0.1631, 0.9999], ["N", 0.163, 0.6601, 0.0132], ["N", 0.3339, 0.997, 0.0139], ["N", 0.1646, 0.161, 0.0133], ["N", 0.3316, 0.4992, 0.0126], ["N", 0.4962, 0.8315, 0.0137], ["N", 0.5035, 0.3349, 0.013], ["N", 0.6712, 0.6669, 0.0131], ["N", 0.8332, 0.9981, 0.014], ["N", 0.6677, 0.1654, 0.0136], ["N", 0.8349, 0.4954, 0.0135], ["N", 0.9996, 0.8296, 0.0128], ["N", 0.9984, 0.3273, 0.0141], ["Ga", 0.1661, 0.6654, 0.0543], ["Ga", 0.3337, 0.9995, 0.0546], ["Ga", 0.1661, 0.1659, 0.0545], ["Ga", 0.333, 0.5004, 0.054], ["Ga", 0.4987, 0.8331, 0.0546], ["Ga", 0.5011, 0.334, 0.0543], ["Ga", 0.6678, 0.6665, 0.0544], ["Ga", 0.8338, 0.0005, 0.0549], ["Ga", 0.6669, 0.1667, 0.0545], ["Ga", 0.8337, 0.4993, 0.0544], ["Ga", 0.9998, 0.8326, 0.0542], ["Ga", 0.9995, 0.3328, 0.0547], ["N", 0.0, 0.5, 0.0681], ["N", 0.1667, 0.8333, 0.0681], ["N", 0.0, 0.0, 0.0681], ["N", 0.1667, 0.3333, 0.0681], ["N", 0.3333, 0.6667, 0.0681], ["N", 0.3333, 0.1667, 0.0681], ["N", 0.5, 0.5, 0.0681], ["N", 0.6667, 0.8333, 0.0681], ["N", 0.5, 0.0, 0.0681], ["N", 0.6667, 0.3333, 0.0681], ["N", 0.8333, 0.6667, 0.0681], ["N", 0.8333, 0.1667, 0.0681], ["Ga", 0.0, 0.5, 0.1093], ["Ga", 0.1667, 0.8333, 0.1093], ["Ga", 0.0, 0.0, 0.1093], ["Ga", 0.1667, 0.3333, 0.1093], ["Ga", 0.3333, 0.6667, 0.1093], ["Ga", 0.3333, 0.1667, 0.1093], ["Ga", 0.5, 0.5, 0.1093], ["Ga", 0.6667, 0.8333, 0.1093], ["Ga", 0.5, 0.0, 0.1093], ["Ga", 0.6667, 0.3333, 0.1093], ["Ga", 0.8333, 0.6667, 0.1093], ["Ga", 0.8333, 0.1667, 0.1093], ["N", 0.1667, 0.6667, 0.1228], ["N", 0.3333, 1.0, 0.1228], ["N", 0.1667, 0.1667, 0.1228], ["N", 0.3333, 0.5, 0.1228], ["N", 0.5, 0.8333, 0.1228], ["N", 0.5, 0.3333, 0.1228], ["N", 0.6667, 0.6667, 0.1228], ["N", 0.8333, 1.0, 0.1228], ["N", 0.6667, 0.1667, 0.1228], ["N", 0.8333, 0.5, 0.1228], ["N", 0.0, 0.8333, 0.1228], ["N", 1.0, 0.3333, 0.1228], ["Ga", 0.1667, 0.6667, 0.164], ["Ga", 0.3333, 1.0, 0.164], ["Ga", 0.1667, 0.1667, 0.164], ["Ga", 0.3333, 0.5, 0.164], ["Ga", 0.5, 0.8333, 0.164], ["Ga", 0.5, 0.3333, 0.164], ["Ga", 0.6667, 0.6667, 0.164], ["Ga", 0.8333, 1.0, 0.164], ["Ga", 0.6667, 0.1667, 0.164], ["Ga", 0.8333, 0.5, 0.164], ["Ga", 0.0, 0.8333, 0.164], ["Ga", 1.0, 0.3333, 0.164], ["N", 0.0, 0.5, 0.1774], ["N", 0.1667, 0.8333, 0.1774], ["N", 0.0, 0.0, 0.1774], ["N", 0.1667, 0.3333, 0.1774], ["N", 0.3333, 0.6667, 0.1774], ["N", 0.3333, 0.1667, 0.1774], ["N", 0.5, 0.5, 0.1774], ["N", 0.6667, 0.8333, 0.1774], ["N", 0.5, 0.0, 0.1774], ["N", 0.6667, 0.3333, 0.1774], ["N", 0.8333, 0.6667, 0.1774], ["N", 0.8333, 0.1667, 0.1774], ["Ga", 0.0, 0.5, 0.2186], ["Ga", 0.1667, 0.8333, 0.2186], ["Ga", 0.0, 0.0, 0.2186], ["Ga", 0.1667, 0.3333, 0.2186], ["Ga", 0.3333, 0.6667, 0.2186], ["Ga", 0.3333, 0.1667, 0.2186], ["Ga", 0.5, 0.5, 0.2186], ["Ga", 0.6667, 0.8333, 0.2186], ["Ga", 0.5, 0.0, 0.2186], ["Ga", 0.6667, 0.3333, 0.2186], ["Ga", 0.8333, 0.6667, 0.2186], ["Ga", 0.8333, 0.1667, 0.2186], ["N", 0.1667, 0.6667, 0.2321], ["N", 0.3333, 1.0, 0.2321], ["N", 0.1667, 0.1667, 0.2321], ["N", 0.3333, 0.5, 0.2321], ["N", 0.5, 0.8333, 0.2321], ["N", 0.5, 0.3333, 0.2321], ["N", 0.6667, 0.6667, 0.2321], ["N", 0.8333, 1.0, 0.2321], ["N", 0.6667, 0.1667, 0.2321], ["N", 0.8333, 0.5, 0.2321], ["N", 0.0, 0.8333, 0.2321], ["N", 1.0, 0.3333, 0.2321], ["H", 0.3333, 1.0, 0.2536], ["H", 0.1667, 0.1667, 0.2536], ["H", 0.3333, 0.5, 0.2536], ["H", 0.5, 0.8333, 0.2536], ["H", 0.6667, 0.6667, 0.2536], ["H", 0.6667, 0.1667, 0.2536], ["H", 0.8333, 0.5, 0.2536], ["H", 0.0, 0.8333, 0.2536], ["H", 1.0, 0.3333, 0.2536], ["O", 0.5282, 0.6245, 0.7318], ["O", 0.8509, 0.6242, 0.9611], ["Nb", 0.6174, 0.2376, 0.7169], ["O", 0.2739, 0.5853, 0.7727], ["Nb", 0.8485, 0.7151, 0.6694], ["O", 0.67, 0.3876, 0.8172], ["Tb", 0.6773, 0.5027, 0.7811], ["O", 0.429, 0.4766, 0.907], ["Tb", 0.4937, 0.3463, 0.936], ["Nb", 0.0144, 0.3097, 0.935], ["Nb", 0.6883, 0.73, 0.8368], ["Tb", 0.8084, 0.33, 0.6529], ["O", 0.3503, 0.7127, 0.9068], ["O", 0.7163, 0.7867, 0.6862], ["O", 0.68, 0.5992, 0.8598], ["O", 0.344, 0.1747, 0.6287], ["O", 0.4958, 0.6627, 0.8235], ["Nb", 0.0691, 0.0834, 0.712], ["O", 0.82, 0.3631, 0.7], ["O", 0.1326, 0.3062, 0.9623], ["O", 0.5219, 0.0327, 0.9614], ["O", 0.34, 0.1687, 0.9629], ["O", 0.1084, 0.0009, 0.7402], ["O", 0.6806, 0.3315, 0.9595], ["Tb", 0.8278, 0.0044, 0.6559], ["O", 0.1774, 0.3437, 0.6299], ["O", 0.6009, 0.8976, 0.7317], ["O", 0.9048, 0.1682, 0.8286], ["O", 0.0012, 0.0096, 0.6292], ["O", 0.9784, 0.2057, 0.6781], ["O", 0.0627, 0.0343, 0.8077], ["O", 0.8646, 0.4779, 0.7687], ["O", 0.2195, 0.3675, 0.8166], ["O", 0.727, 0.1667, 0.7335], ["Nb", 0.2301, 0.7418, 0.9283], ["O", 0.0359, 0.6182, 0.9169], ["O", 0.4623, 0.054, 0.7241], ["Nb", 0.4564, 0.9203, 0.6967], ["O", 0.5109, 0.5226, 0.6288], ["O", 0.8122, 0.1632, 0.6291], ["O", 0.9145, 0.2063, 0.7692], ["O", 0.6573, 0.8481, 0.9636], ["O", 0.1006, 0.1836, 0.8649], ["O", 0.7412, 0.2463, 0.8565], ["Tb", 0.8166, 0.1129, 0.8743], ["O", 0.9929, 0.6864, 0.6838], ["Tb", 0.1771, 0.0057, 0.9382], ["Tb", 0.178, 0.9978, 0.652], ["O", 0.1377, 0.4733, 0.684], ["O", 0.987, 0.9278, 0.6825], ["Tb", 0.8026, 0.2898, 0.8115], ["O", 0.0816, 0.7435, 0.7779], ["O", 0.7858, 0.7117, 0.8056], ["O", 0.0288, 0.4764, 0.8095], ["O", 0.9461, 0.1248, 0.9153], ["O", 0.1772, 0.8315, 0.962], ["O", 0.1561, 0.8201, 0.6278], ["Nb", 0.8594, 0.5041, 0.9346], ["O", 0.3307, 0.6858, 0.9598], ["O", 0.3078, 0.9086, 0.676], ["Tb", 0.9531, 0.2894, 0.7219], ["O", 0.1571, 0.2888, 0.7224], ["O", 0.6673, 0.8376, 0.6289], ["Nb", 0.1742, 0.3349, 0.6682], ["O", 0.7158, 0.5436, 0.6824], ["Tb", 0.4989, 0.6759, 0.9323], ["Nb", 0.6474, 0.1506, 0.9343], ["Tb", 0.1703, 0.6726, 0.658], ["Nb", 0.8109, 0.96, 0.9383], ["Tb", 0.6281, 0.3674, 0.8643], ["O", 0.719, 0.4741, 0.9095], ["O", 0.9934, 0.5, 0.6316], ["Nb", 0.6889, 0.7856, 0.7283], ["O", 0.9883, 0.4526, 0.9607], ["O", 0.072, 0.5203, 0.7363], ["Nb", 0.7411, 0.0475, 0.7629], ["O", 0.739, 0.8145, 0.915], ["O", 0.4014, 0.3257, 0.86], ["O", 0.549, 0.1973, 0.9101], ["O", 0.6075, 0.9823, 0.6743], ["O", 0.2558, 0.9001, 0.9113], ["O", 0.8267, 0.1473, 0.9606], ["O", 0.7668, 0.886, 0.767], ["Tb", 0.5017, 0.6792, 0.6561], ["O", 0.6522, 0.0732, 0.7919], ["O", 0.5074, 0.5184, 0.9616], ["Tb", 0.4902, 0.3515, 0.6556], ["Tb", 0.8757, 0.5571, 0.7224], ["O", 0.3368, 0.6789, 0.6305], ["Nb", 0.0751, 0.1827, 0.8267], ["Tb", 0.9686, 0.8667, 0.7758], ["O", 0.7606, 0.9016, 0.8534], ["Tb", 0.2955, 0.5312, 0.7223], ["O", 0.1406, 0.3848, 0.9055], ["O", 0.2154, 0.1823, 0.6797], ["O", 0.8141, 0.7081, 0.7411], ["O", 0.8415, 0.6933, 0.6313], ["O", 0.8886, 0.0409, 0.722], ["O", 0.2809, 0.1983, 0.911], ["Nb", 0.284, 0.3269, 0.8872], ["O", 0.4552, 0.4632, 0.7803], ["O", 0.6772, 0.0196, 0.9136], ["O", 0.8426, 0.3117, 0.9188], ["O", 0.5695, 0.2325, 0.6796], ["Nb", 0.3608, 0.5271, 0.7993], ["O", 0.3704, 0.4615, 0.6797], ["O", 0.3757, 0.7206, 0.6942], ["Nb", 0.066, 0.5709, 0.7765], ["O", 0.9693, 0.9691, 0.96], ["O", 0.6334, 0.3866, 0.7375], ["O", 0.6592, 0.3527, 0.6282]]}, "definitions": "The barrier for holes is the channel's valence edge less the insulator's, and that for electrons is the insulator's conduction edge less the channel's. By our own rule, the glass's valence edge passes over one filled level for every 20 anions, which in oxides usually puts it 0.2 to 0.7 eV under the highest, and with nitrogen can put it further. Its conduction edge passes over up to as many empty levels that are spread over fewer than ten atoms.", "run_times": ["r²SCAN and HSE06 on the channel's crystal in our DFT code (4 atoms): 11 s on 16 vCPUs (Intel Xeon).", "melt, quench and vibrations of the glass with PET-MAD, 6 runs (96 atoms): 1,509 to 1,720 s each on 4 vCPUs (AMD EPYC).", "r²SCAN relaxation of the glass in our DFT code, 6 runs (96 atoms): 305 to 923 s each on 16 vCPUs (Intel Xeon).", "levels of the glass in our DFT code, once with HSE06 and twice with dielectric-dependent PBE0, 6 runs (96 atoms): 294 to 570 s each on 16 vCPUs (Intel Xeon).", "melt and quench of the insulator on the channel with PET-MAD, 10 runs (279 atoms): 774 to 1,708 s each on 16 vCPUs (AMD EPYC).", "r²SCAN relaxation of the stack in our DFT code, 10 runs (369 atoms): 522 to 1,020 s each on 16 vCPUs (Intel Xeon)."]}